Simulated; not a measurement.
{"formula": "Ba4TiP4", "space_group": "P-43n", "property": "dielectric response", "method": {"name": "r²SCAN perturbation theory for the field, and r²SCAN+rVV10 finite displacements for the vibrations, at 0 K", "program": "dft", "known_error": "In our tests against measurements, in r²SCAN, electronic permittivities over 5, in transition metals' compounds, were typically 16% too high (12 crystals), and static ones under 20 in those compounds were 13% off (10, mostly measured at room temperature)."}, "notes": ["In our tests on crystals that have gaps under 1.5 eV and no Pb or Bi, the electronic permittivity was up to 40% off.", "The indices and the reflectance, at normal incidence, hold well below the gap and above the vibrations, and the polarisability is by Clausius and Mossotti's relation.", "Tensors have x along a and y in the plane of a and b, and a Born tensor is that of the atom at its site's listed position, with a row for each direction of the field. An element's sites are numbered in the structure's order.", "The listed frequencies are harmonic, at Γ and transverse, with each degenerate set given once. Stability away from Γ wasn't calculated.", "The static permittivity is for a cell that keeps its shape, so it leaves out any part from a piezoelectric strain.", "The remaining notes are on the crystal's structure and ground state.", "The gap in r²SCAN+rVV10 is typically 20 to 30% too narrow, by our tests."], "caution": "Some of these results are doubtful; see the notes after them.", "values": {"static_permittivity": 18.1, "electronic_permittivity": 7.78, "ionic_permittivity": 10.3, "refractive_index": 2.79, "principal_refractive_indices": [2.789, 2.789, 2.789], "birefringence": 0.0, "reflectance_below_the_gap": 0.223, "electronic_polarisability_Å3_per_formula_unit": 47.2, "static_permittivity_tensor": [[18.1, 0, 0], [0, 18.1, 0], [0, 0, 18.1]], "electronic_permittivity_tensor": [[7.78, 0, 0], [0, 7.78, 0], [0, 0, 7.78]], "born_charges_e": [{"site": "Ba1", "mean": 2.67, "tensor": [[2.67, 0.43, 0.01], [0.01, 2.67, 0.43], [0.43, 0.01, 2.67]]}, {"site": "Ba2", "mean": 2.67, "tensor": [[2.66, 0.44, 0.42], [0.04, 2.73, 0.41], [0.13, 0.18, 2.61]]}, {"site": "Ti1", "mean": 2.41}, {"site": "Ti2", "mean": 2.52, "tensor": [[2.44, 0, 0], [0, 2.56, 0.02], [0, -0.02, 2.56]]}, {"site": "P1", "mean": -3.24, "tensor": [[-3.24, -0.65, -0.71], [-0.71, -3.24, -0.65], [-0.65, -0.71, -3.24]]}, {"site": "P2", "mean": -3.31, "tensor": [[-3.31, -0.82, -0.78], [-0.84, -3.34, -0.78], [-0.92, -0.75, -3.28]]}], "infrared_active_frequencies_cm-1": [38, 48, 59, 60, 63, 67, 73, 76, 84, 89, 93, 136, 138, 145, 146, 146, 148, 151, 190, 193, 200, 211, 214, 354, 362, 366, 369], "permittivity_that_each_adds": [0.01, 0.0, 0.0, 0.07, 0.09, 0.0, 0.19, 0.0, 0.2, 0.07, 0.2, 7.17, 0.03, 0.0, 0.24, 0.09, 0.29, 0.24, 0.02, 0.0, 0.04, 0.07, 0.04, 0.59, 0.26, 0.06, 0.36], "other_optical_frequencies_cm-1": [38, 48, 56, 59, 60, 63, 63, 64, 66, 69, 69, 69, 74, 78, 79, 82, 82, 85, 86, 91, 93, 93, 96, 96, 100, 105, 106, 109, 135, 140, 140, 143, 145, 146, 148, 153, 157, 159, 162, 185, 189, 189, 190, 190, 201, 202, 202, 202, 206, 213, 221, 345, 347, 349, 351, 351, 357, 364, 369, 370, 388], "highest_polar_longitudinal_frequency_cm-1": 395}, "structure": {"cell": {"a": 13.169}, "sites": [["Ba", "8e", 0.1493, 0.1493, 0.1493], ["Ba", "24i", 0.0911, 0.3508, 0.8634], ["Ti", "2a", 0, 0, 0], ["Ti", "6c", 0.25, 0.5, 0], ["P", "8e", 0.3952, 0.3952, 0.3952], ["P", "24i", 0.1039, 0.3501, 0.6109]], "relaxed_in": "r²SCAN+rVV10", "starting_structure": "a measured one from the Crystallography Open Database"}, "ground_state": {"method": "r²SCAN+rVV10", "program": "dft", "energy_above_hull_meV_per_atom": 0, "magnetic_order": "none"}, "notes_on_the_results": {"notes": ["The least direct gap is only 1.28 eV in r²SCAN+rVV10, whose gaps are usually too narrow, so the electronic permittivity and the figures that grow with it may be too large. In our tests r²SCAN's ε∞ was 7% above measurement in GaAs, but 29% in Cu₂O, whose band edge has d states.", "Of the 10.3 that the ions add to the mean permittivity, 7.17 comes from the vibration at 136 cm⁻¹ (kinetic energy 53% P, 29% Ba and 18% Ti). The lowest vibration that adds 0.1 or more is at 73 cm⁻¹ (95% Ba), and adds 0.19. The polar vibrations' mean frequency, weighted by what each adds and taken over inverse squares, is 135 cm⁻¹.", "The lowest optical vibration's kinetic energy is 75% Ba and 20% P, and the highest one's 55% P and 45% Ti."]}, "run_times": {"this_property": ["r²SCAN+rVV10 finite-difference Γ-point phonons with their ground state (72 atoms, 3×3×3 k-mesh): 43 min on 16 vCPUs (Intel Xeon).", "r²SCAN DFPT permittivity and Born charges with their ground state (72 atoms, 3×3×3 k-mesh, further k-points of its own for the field's response): 2.8 min on 16 vCPUs (Intel Xeon).", "Together these used 12 vCPU-hours."]}}